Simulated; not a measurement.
{"formula": "ErIrSn", "space_group": "P-62m", "property": "electric field gradients and quadrupole couplings", "method": {"name": "r²SCAN", "program": "our DFT code", "known_error": "These runs use's own PAW data, which differ from the ground state's."}, "notes": ["The gradients are for atoms at rest. Vzz is the tensor's principal value of largest size. A coupling is the size of eQVzz/h, for the isotope's tabulated quadrupole moment Q (Stone, IAEA, INDC(NDS)-0833, 2021). A site's number counts its element's sites in the structure's order.", "Spin–orbit coupling is left out, which can move the gradients at and beside Ir and Sn. In our tests it moved some heavy elements' by next to nothing, and Bi's in Bi₂Se₃ by over half.", "In our tests on five metals of lanthanides with 4f in the core, each relaxed in both codes, our DFT code's and VASP's gradients at atoms other than the lanthanide and Pt differed by up to a quarter, and small ones and their asymmetries by more.", "Any hyperfine field from the 4f moments of Er is left out.", "The remaining notes are on the crystal's structure and ground state.", "Er is calculated as trivalent, with its 4f electrons held in the core, so their moment and levels are left out. Its PAW file is pslibrary's, regenerated with an added f projector that was set by agreement with VASP.", "The ground state's values with spin–orbit coupling are our DFT code's without it, plus the changes that VASP finds in r²SCAN, since our DFT code can't add it with our PAW files that hold 4f electrons in the core."], "caution": "Some of these results are doubtful; see the notes after them.", "structure": {"cell": {"a": 7.452, "c": 3.853}, "sites": [["Er", "3f", 0.4044, 0, 0], ["Ir", "1a", 0, 0, 0], ["Ir", "2d", "1/3", "2/3", 0.5], ["Sn", "3g", 0.7379, 0, 0.5]], "relaxed_in": "r²SCAN", "starting_structure": "a calculated one from the Materials Project"}, "values": {"sites": {"Er": {"Vzz_1e21_V_per_m2": null}, "Ir1": {"Vzz_1e21_V_per_m2": 17.9, "asymmetry": 0.0, "Vzz_axis": "along c", "isotope": "191Ir", "quadrupole_coupling_size_MHz": 354, "highest_NQR_line_MHz": 177}, "Ir2": {"Vzz_1e21_V_per_m2": 41.6, "asymmetry": 0.0, "Vzz_axis": "along c", "isotope": "191Ir", "quadrupole_coupling_size_MHz": 820, "highest_NQR_line_MHz": 410}, "Sn": {"Vzz_1e21_V_per_m2": 4.6, "asymmetry": 0.9}}}, "ground_state": {"method": "r²SCAN", "program": "our DFT code", "energy_above_hull_meV_per_atom": 0, "magnetic_order_without_4f_moments": "none"}, "notes_on_the_results": {"notes": ["In 10²¹ V/m², Vzz comes out as +6.57 (asymmetry 0.67) at Er. That isn't given as a value, since the 4f electrons are frozen as a round shell, which leaves out their own gradient.", "By Löwdin's projections in our DFT code, Ir1's d orbitals hold 8.17 electrons, and dxy + dx²−y² − (dxz + dyz)/2 − dz² is +0.08, with z along the axis of Vzz; Ir2's d orbitals hold 8.19 electrons, and dxy + dx²−y² − (dxz + dyz)/2 − dz² is −0.05, with z along the axis of Vzz. These counts move charge from anions to cations, so they compare only between sites with like neighbours, and to about 0.03 electron. A positive imbalance makes Vzz more positive, but uneven p orbitals, which aren't counted, often outweigh it.", "The gradient at Ir1 and Ir2 is less sure than the known error says.", "At Sn, a coarser mesh of k-points may change the gradient by up to a quarter, or by 0.04 × 10²¹ V/m² where it is small.", "Where the asymmetry is near 1, Vzz's sign and axis say little.", "The remaining notes are on the crystal's structure and ground state.", "Learned potentials relaxed some other structures of this formula and put them higher, and DFT didn't calculate them, so one may still be lower."]}, "run_times": {"this_property": ["Our DFT code, r²SCAN single point with electric field gradients (9 atoms, 2,541 k-points): 3.4 min on 4 vCPUs (Intel Xeon).", "Our DFT code, r²SCAN single point with electric field gradients on a coarser k-mesh as a check (9 atoms, 1,377 k-points): 50 s on 4 vCPUs (Intel Xeon).", "Our DFT code, r²SCAN single point (9 atoms, 637 k-points): 29 s on 4 vCPUs (AMD EPYC).", "Together these used 19 vCPU-minutes."]}}